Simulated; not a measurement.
{"formula": "C10H14N4S2", "space_group": "P2_1/c", "property": "spin–orbit splittings at the band edges", "method": {"name": "r²SCAN with spin–orbit coupling", "program": "dft", "known_error": "In our tests on 11 semiconductors with no atom heavier than tellurium, r²SCAN's split-off energies were typically 5% under the measured ones (in Carrier and Wei, arXiv:cond-mat/0403409), while its gaps are usually too narrow, and its spin splittings have had only one test against measurement (Sakano et al., arXiv:1205.3005)."}, "notes": ["The bands, and so the gap, were made self-consistent with spin–orbit coupling, with no atom moved.", "The crystal has an inversion, which with time reversal keeps every level twofold, so no band's spins are split.", "Coordinates of k are in the reciprocal axes of the conventional cell.", "The remaining notes are on the crystal's structure and ground state.", "In a crystal of molecules, the gap in r²SCAN+rVV10 was typically 35 to 45% narrower than by G₀W₀ in our tests."], "values": {"r²SCAN_gap_without_the_coupling_eV": 3.53, "r²SCAN_gap_with_the_coupling_eV": 3.53, "valence_top_at": "near k = (0.02, 0, 0.04)", "conduction_bottom_at": "zone-boundary point k = (0.5, 0, 0)", "valence_spin_splitting_meV": 0, "valence_spin_splitting_coefficient_α_eV_Å": 0, "conduction_spin_splitting_meV": 0, "conduction_spin_splitting_coefficient_α_eV_Å": 0}, "structure": {"cell": {"a": 4.529, "b": 19.236, "c": 6.895, "beta": 105.05}, "sites": [["C", "4e", 0.0407, 0.1197, 0.3996], ["C", "4e", 0.1727, 0.6238, 0.4341], ["C", "4e", 0.1891, 0.5725, 0.143], ["C", "4e", 0.2546, 0.2067, 0.2011], ["C", "4e", 0.4354, 0.0314, 0.0426], ["H", "4e", 0.1451, 0.2568, 0.2091], ["H", "4e", 0.1975, 0.1337, 0.5407], ["H", "4e", 0.273, 0.5382, 0.0461], ["H", "4e", 0.3111, 0.2017, 0.0575], ["H", "4e", 0.2888, 0.0621, 0.9217], ["H", "4e", 0.3032, 0.0141, 0.1455], ["H", "4e", 0.4615, 0.203, 0.3238], ["N", "4e", 0.05, 0.1506, 0.2205], ["N", "4e", 0.3198, 0.5755, 0.3473], ["S", "4e", 0.247, 0.6438, 0.6794]], "relaxed_in": "r²SCAN+rVV10", "starting_structure": "a measured one from the Crystallography Open Database"}, "ground_state": {"method": "r²SCAN+rVV10", "program": "dft", "energy_above_hull_meV_per_atom": 176, "magnetic_order": "none"}, "notes_on_the_results": {"notes": ["Without the coupling, neither edge is a threefold level that lies clear of the other bands, so no split-off energy is given.", "The remaining notes are on the crystal's structure and ground state.", "Its volume ends 6% smaller than in the measured structure from which it began. The calculation leaves out thermal and zero-point expansion."]}, "run_times": {"this_property": ["r²SCAN single point, 2 runs (60 atoms): 13 s (20 k-points) and 26 s (88 k-points) on 16 vCPUs (Intel Xeon).", "r²SCAN single point with band energies, 3 runs (60 atoms, 20 k-points): from 15 s (bands at 21 k-points) to 36 s (bands at 61 k-points) on 16 vCPUs (Intel Xeon), summing to 75 s.", "r²SCAN+SOC single point with band energies (60 atoms, 20 k-points, with a search for the band edges over many further k-points): 38 s on 16 vCPUs (Intel Xeon).", "Together these used 41 vCPU-minutes."]}}